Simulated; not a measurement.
{"formula": "Sr2La2CuTi3O12", "space_group": "P4/mmm", "property": "relaxed structure and formation energy", "method": {"name": "r²SCAN+U (U = 3 eV on Cu and 1.4 eV on Ti)", "program": "dft", "known_error": "On oxides, oxysalts and halides of mono- and divalent Cu in our tests, each left out of the fit of its elements' energies, it missed measured formation enthalpies by 0.02 eV per atom on average. Its competing phases and elements may have used any of our builds. Put on one zero, their energies agreed within 0.13 meV per atom in nine of ten, but about one magnetic run in fifty ended in another state."}, "notes": ["A learned potential took the relaxation's first steps, and DFT finished it. No distortion of lower symmetry was looked for, except any that an order of spins or orbitals brings, so the crystal may be unstable against one.", "The hull is built from a list of measured and predicted phases of these elements, in the same method. Most of those were relaxed by a learned potential and then loosely by DFT, which in a few left the potential's cell as it was.", "The energies of the metals with a U, and of O₂, F₂ and Cl₂, each have a shift that is fitted to measured formation enthalpies.", "A label such as Ti1 counts that element's sites, in the structure's order.", "The formation energy is relative to fcc Sr (ferromagnetic in r²SCAN, unlike the real metal; the moments lower that metal by about 8 meV per Sr atom), double hcp La, Cu's fitted energy, Ti's fitted energy and O₂'s fitted energy.", "Our list of phases has no other structure of this formula, so none was compared.", "Its gap is called direct or indirect in the zone of the magnetic cell, which is twice as large as the crystal's primitive cell and folds its bands.", "In our tests on ten oxides and oxychlorides of divalent Cu, the gap in r²SCAN with a U missed measured ones by 0.4 eV on average, and was from 1.0 too narrow to 0.4 too wide.", "r²SCAN+U can choose the wrong magnetic order, or give one to a crystal that really has none."], "caution": "Some of these results are doubtful; see the notes after them.", "structure": {"cell": {"a": 3.858, "c": 17.041}, "sites": [["Sr", "2g", 0, 0, 0.099], ["La", "2g", 0, 0, 0.3737], ["Cu", "1c", 0.5, 0.5, 0], ["Ti", "1d", 0.5, 0.5, 0.5], ["Ti", "2h", 0.5, 0.5, 0.2528], ["O", "2e", 0, 0.5, 0.5], ["O", "2f", 0, 0.5, 0], ["O", "2h", 0.5, 0.5, 0.15], ["O", "2h", 0.5, 0.5, 0.3869], ["O", "4i", 0, 0.5, 0.2766]], "relaxed_in": "r²SCAN+U (U = 3 eV on Cu and 1.4 eV on Ti)", "before_relaxation": {"source": "a calculated one from the Open Quantum Materials Database", "space_group": "P4/mmm", "cell": {"a": 3.873, "c": 16.399}, "sites": [["Sr", "2g", 0, 0, 0.1019], ["La", "2g", 0, 0, 0.3719], ["Cu", "1c", 0.5, 0.5, 0], ["Ti", "1d", 0.5, 0.5, 0.5], ["Ti", "2h", 0.5, 0.5, 0.2496], ["O", "2e", 0, 0.5, 0.5], ["O", "2f", 0, 0.5, 0], ["O", "2h", 0.5, 0.5, 0.1412], ["O", "2h", 0.5, 0.5, 0.3828], ["O", "4i", 0, 0.5, 0.2716]]}}, "values": {"formation_energy_eV_per_atom": -3.262, "energy_above_hull_meV_per_atom": 36, "band_gap_eV": 0.71, "gap_is_direct": false, "least_direct_gap_eV": 1.39, "density_g_per_cm3": 5.58, "volume_Å3_per_atom": 12.68, "magnetic_order": "antiferromagnetic", "kind_of_order_is_decided_in_this_method": true, "net_moment_μB_per_formula_unit": 0.0, "dimensions_of_bonding": 3, "is_polar": false, "nearest_neighbours_Å": {"Ti–O": 1.75, "Cu–O": 1.93, "La–O": 2.54, "Sr–O": 2.56}, "neighbours": {"Sr": "8 O (4 at 2.56 and 4 at 2.86 Å)", "La": "12 O (4 at 2.54, 4 at 2.74 and 4 at 2.89 Å) [LaO₁₂ cuboctahedron]", "Cu": "6 O (4 at 1.93 and 2 at 2.56 Å)", "Ti1": "6 O at 1.93 Å [TiO₆ octahedron]", "Ti2": "6 O (1 at 1.75, 4 at 1.97 and 1 at 2.29 Å) [TiO₆ octahedron, uneven bonds, angles 78 to 102°]", "O1": "2 Ti at 1.93 Å (180° apart) and 4 La at 2.89 Å", "O2": "2 Cu at 1.93 Å (180° apart) and 4 Sr at 2.56 Å", "O3": "1 Ti at 1.75 Å, 1 Cu at 2.56 Å (Ti–O–Cu 180°) and 4 Sr at 2.86 Å", "O4": "2 Ti at 1.93 and 2.29 Å (180° apart) and 4 La at 2.74 Å", "O5": "2 Ti at 1.97 Å (156° apart) and 2 La at 2.54 Å"}, "shortest_distances_of_other_pairs_Å": {"Sr–Cu": 3.21, "Sr–Sr": 3.37, "La–Ti": 3.42, "Sr–Ti": 3.78, "La–La": 3.86, "Cu–Cu": 3.86, "Ti–Ti": 3.86}, "lowest_mixture_of_other_formulas": [{"formula": "SrTiO3", "space_group": "I4/mcm", "share_of_atoms": 0.5, "formation_energy_eV_per_atom": -3.459, "structure_is_from": "the Materials Project"}, {"formula": "La2TiO5", "space_group": "Pnma", "share_of_atoms": 0.4, "formation_energy_eV_per_atom": -3.719, "structure_is_from": "the Materials Project"}, {"formula": "CuO", "space_group": "C2/c", "share_of_atoms": 0.1, "formation_energy_eV_per_atom": -0.813, "structure_is_from": "the Materials Project"}], "energy_above_that_mixture_meV_per_atom": 36}, "notes_on_the_results": {"notes": ["Through its 8 O, Sr shares faces with 5 Sr and 4 Cu, and corners with 8 Sr and 4 Ti. Through its 12 O, La shares faces with 5 La and 8 Ti, and corners with 8 La. Through its 6 O, Cu shares faces with 8 Sr, and corners with 4 Cu (Cu–O–Cu 180°) and 2 Ti. Through its 6 O, Ti1 shares faces with 8 La, and corners with 6 Ti (Ti–O–Ti 180°). Through its 6 O, Ti2 shares faces with 4 La, and corners with 4 Sr, 1 Cu and 5 Ti (Ti–O–Ti 156 to 180°).", "Occupations of the d shells' natural orbitals, out of 1 for each spin, with U = 3 eV on Cu and 1.4 eV on Ti: Cu, majority 1.00 × 3, 0.98, 0.97 and minority 1.00 × 3, 0.98, 0.42; Ti1, 0.31, 0.29, 0.17 × 3 in both spins; Ti2, 0.31, 0.27, 0.20 × 2, 0.14 in both spins.", "The electrons with a U may settle in several states, and this is the lowest that a search found in this cell."]}, "run_times": {"relaxation_and_ground_state": ["The learned potential PET-MAD, first guess at the structure, which DFT may not use (20 atoms): 14 s on 4 vCPUs (AMD EPYC).", "r²SCAN+U single point, 14 runs: from 12 s (20 atoms, 36 k-points, spin-polarised) to 35 s (40 atoms, 25 k-points, spin-polarised, light settings) on 4 vCPUs (AMD EPYC), summing to 4.2 min.", "r²SCAN+U single point, 10 runs (spin-polarised): from 13 s (40 atoms, 36 k-points, light settings) to 34 s (40 atoms, 100 k-points) on 16 vCPUs, summing to 3.4 min.", "r²SCAN+U search for the lowest filling of the orbitals, 2 runs (spin-polarised, light settings): 14 s (40 atoms, 9 k-points) and 80 s (20 atoms, 16 k-points) on 4 vCPUs (AMD EPYC).", "r²SCAN+U relaxation, 2 runs (spin-polarised, 7 steps): 36 s (20 atoms, 196 k-points) and 46 s (40 atoms, 49 k-points) on 16 vCPUs (AMD EPYC).", "r²SCAN+U single point with band energies, 2 runs (40 atoms, 100 k-points, spin-polarised): 40 s (bands at 14 k-points) and 79 s (bands at 45 k-points) on 16 vCPUs (Intel Xeon).", "Together these used 2.2 vCPU-hours."]}}